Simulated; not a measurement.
{"formula": "Cs2CuNi3F12", "space_group": "R-3m", "property": "magnetic ground state among collinear orders", "method": {"name": "r²SCAN+U (U = 2.4 eV on Ni)", "program": "dft", "known_error": "On oxides and halides with a U in our tests, it told rightly whether a magnet has a net moment or is an antiferromagnet in 158 of 184, missed measured ordered moments by 0.3 μB on average, and gave an order to 10 of 11 that really have none. Its competing phases and elements may have used any of our builds. Put on one zero, their energies agreed within 0.13 meV per atom in nine of ten, but about one magnetic run in fifty ended in another state."}, "notes": ["The moments are spins alone, and a site's is that within a sphere whose radius is about 0.4 of its atom's shortest bond.", "A label such as F1 counts that element's sites, in the structure's order.", "The polarisation is averaged over about 0.1 eV."], "caution": "Some of these results are doubtful; see the notes after them.", "structure": {"cell": {"a": 7.138, "c": 17.897}, "sites": [["Cs", "6c", 0, 0, 0.3748], ["Cu", "3a", 0, 0, 0], ["Ni", "9d", 0.5, 0, 0.5], ["F", "18h", 0.1267, 0.8733, 0.9406], ["F", "18h", 0.1286, 0.8714, 0.1903]], "relaxed_in": "r²SCAN+U (U = 2.4 eV on Ni)", "starting_structure": "a calculated one from the Alexandria database"}, "values": {"magnetic_order": "ferrimagnetic", "kind_of_order_is_decided_in_this_method": true, "net_moment_μB_per_formula_unit": 3.0, "magnetisation_T": 0.13, "site_moments_μB": {"Cu": -1.17, "Ni": 1.5, "F1": -0.08}, "spin_polarisation_at_fermi_level_percent": 100, "whole_band_gap_of_the_insulating_spin_eV": 4.45, "list_of_orders": [{"order": "the ground state's order (spins opposed in none of the Ni–Ni pairs at 3.57 Å, all of the Cu–Ni pairs at 3.63 Å and none of the Ni–Ni pairs at 6.18 Å)", "energy_meV_per_magnetic_atom": -64}, {"order": "spins opposed in none of the Ni–Ni pairs at 3.57 Å, half of the Cu–Ni pairs at 3.63 Å and none of the Ni–Ni pairs at 6.18 Å", "energy_meV_per_magnetic_atom": -34}, {"order": "parallel spins", "energy_meV_per_magnetic_atom": 0}]}, "ground_state": {"method": "r²SCAN+U", "program": "dft", "energy_above_hull_meV_per_atom": 0}, "notes_on_the_results": {"notes": ["By their coarse meshes of k-points, the list's energies can be several meV off.", "Spins are parallel out to 3.57 Å, and opposed in all of the Cu–Ni pairs at 3.63 Å.", "This is the lowest state found from nine collinear starts. The list's distances and energies, per Cu or Ni atom, are from rougher runs with fewer k-points, on the structure relaxed from parallel spins. With the two compared states relaxed and with the full k-points, this state lies 70 meV per Cu or Ni atom below parallel spins. The list leaves out further states, from +8.0 up.", "The electrons with a U may settle in several states, and this is the lowest that a search found in this cell.", "It is a half-metal, with its gap in the minority spin.", "The crystal comes out as a metal with its U, which suits insulators: a U favours moments, and an order of charges or orbitals that would open a gap can be missed."]}}